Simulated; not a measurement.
{"formula": "Ca2Zn16Al", "space_group": "R3m", "property": "relaxed structure and formation energy", "method": {"name": "r²SCAN", "program": "dft", "known_error": "On alloys and other crystals with few anions or none in our tests, it missed measured formation enthalpies by 0.05 eV per atom and volumes by 1.5% on average. Its competing phases and elements may have used any of our builds. Put on one zero, their energies agreed within 0.13 meV per atom in nine of ten, but about one magnetic run in fifty ended in another state."}, "notes": ["A learned potential took the relaxation's first steps, and DFT finished it. No distortion of lower symmetry was looked for, except any that an order of spins or orbitals brings, so the crystal may be unstable against one.", "The hull is built from a list of measured and predicted phases of these elements, in the same method. Most of those were relaxed by a learned potential and then loosely by DFT, which in a few left the potential's cell as it was.", "The states at the Fermi level are averaged over about 0.1 eV.", "A label such as Ca1 counts that element's sites, in the structure's order.", "The formation energy is relative to fcc Ca, hcp Zn and fcc Al.", "Our list of phases has no other structure of this formula, so none was compared.", "The relaxed crystal is itself among the listed phases, one from the Materials Project."], "values": {"formation_energy_eV_per_atom": -0.21, "energy_above_hull_meV_per_atom": 16, "cohesive_energy_eV_per_atom": 1.86, "band_gap_eV": 0.0, "states_at_fermi_level_per_eV_per_atom": 0.23, "unenhanced_sommerfeld_coefficient_mJ_per_K2_per_mol_of_atoms": 0.54, "density_g_per_cm3": 6.35, "volume_Å3_per_atom": 15.87, "magnetic_order": "none", "dimensions_of_bonding": 3, "is_polar": true, "nearest_neighbours_Å": {"Zn–Zn": 2.55, "Zn–Al": 2.58, "Ca–Zn": 3.09}, "neighbours": {"Ca1": "18 Zn at 3.16 to 3.44 Å and 1 Al at 3.17 Å", "Ca2": "19 Zn at 3.09 to 3.41 Å", "Zn1": "1 Al at 2.58 Å, 12 Zn (3 at 2.71, 3 at 2.82 and 6 at 2.96 Å) and 1 Ca at 3.09 Å", "Zn2": "9 Zn at 2.55 to 2.82 Å and 3 Ca (1 at 3.19, 1 at 3.36 and 1 at 3.40 Å) [distorted icosahedron]", "Zn3": "9 Zn at 2.56 to 2.71 Å, 1 Al at 2.75 Å and 2 Ca at 3.41 and 3.44 Å [icosahedron]", "Zn4": "8 Zn (2 at 2.55, 2 at 2.62 and 4 at 2.71 Å), 1 Al at 2.85 Å and 3 Ca (1 at 3.19, 1 at 3.36 and 1 at 3.40 Å) [distorted icosahedron]", "Zn5": "9 Zn at 2.56 to 2.96 Å, 1 Al at 2.94 Å and 2 Ca at 3.16 Å [distorted icosahedron]", "Al": "13 Zn at 2.58 to 2.94 Å and 1 Ca at 3.17 Å"}, "lowest_mixture_of_other_formulas": [{"formula": "Ca4Zn51", "space_group": "R-3", "share_of_atoms": 0.7, "formation_energy_eV_per_atom": -0.196, "structure_is_from": "the Materials Project"}, {"formula": "CaZn5", "space_group": "P6/mmm", "share_of_atoms": 0.168, "formation_energy_eV_per_atom": -0.263, "structure_is_from": "the Materials Project"}, {"formula": "CaZn2Al2", "space_group": "I4/mmm", "share_of_atoms": 0.132, "formation_energy_eV_per_atom": -0.338, "structure_is_from": "the Materials Project"}], "energy_above_that_mixture_meV_per_atom": 16}, "structure": {"cell": {"a": 8.944, "c": 13.058}, "sites": [["Ca", "3a", 0, 0, 0], ["Ca", "3a", 0, 0, 0.3225], ["Zn", "3a", 0, 0, 0.5595], ["Zn", "9b", 0.1633, 0.8367, 0.1487], ["Zn", "9b", 0.1657, 0.8343, 0.4941], ["Zn", "9b", 0.1701, 0.8299, 0.8401], ["Zn", "18c", 0, 0.2962, 0.6607], ["Al", "3a", 0, 0, 0.7574]], "relaxed_in": "r²SCAN", "before_relaxation": {"source": "a calculated one from the Materials Project", "space_group": "R3m", "cell": {"a": 8.955, "c": 13.08}, "sites": [["Ca", "3a", 0, 0, 0], ["Ca", "3a", 0, 0, 0.3228], ["Zn", "3a", 0, 0, 0.5605], ["Zn", "9b", 0.1635, 0.8365, 0.1488], ["Zn", "9b", 0.166, 0.834, 0.4943], ["Zn", "9b", 0.1697, 0.8303, 0.8402], ["Zn", "18c", 0, 0.2966, 0.6608], ["Al", "3a", 0, 0, 0.757]]}}, "notes_on_the_results": {"notes": ["No lower state came from starting with parallel spins."]}, "run_times": {"relaxation_and_ground_state": ["r²SCAN single point, 2 runs (19 atoms): 18 s (32 k-points, spin-polarised) and 22 s (112 k-points, light settings) on 4 vCPUs (AMD EPYC).", "r²SCAN single point, 3 runs (19 atoms): from 13 s (112 k-points, spin-polarised, light settings) to 20 s (400 k-points) on 16 vCPUs (AMD EPYC), summing to 47 s.", "r²SCAN relaxation (19 atoms, 175 k-points, 4 steps): 19 s on 16 vCPUs (AMD EPYC).", "r²SCAN single point with band energies (19 atoms, 175 k-points, bands at 98 k-points): 32 s on 16 vCPUs (AMD EPYC).", "Together these used 29 vCPU-minutes."]}}